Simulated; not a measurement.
{"formula": "Ca3Pd2Cu", "space_group": "Pnma", "property": "orbital make-up of the electronic states", "method": {"name": "r²SCAN, with Löwdin's projections of the states", "program": "our DFT code", "known_error": "In our tests on 61 crystals, our DFT code and VASP agreed within 0.05 eV on a centre and 1 point on a share nine times in ten, but another choice of orbitals often changes a share by 10 to 60% of itself, and typically moves a centre by 0.1 eV, or by 0.3 for an early metal's d and 0.7 for a metal's p."}, "notes": ["Our DFT code projects the states on free atoms' orbitals, made orthogonal by Löwdin's method, and our own script averages over energy, so counts and shares are approximate.", "A shell's centre is the mean energy of the middle 80% of its filled states, over all its element's atoms, and its marks are the means around their 10% and 90% points. Its count includes its share of the bonds, so a formally empty shell has one too.", "Energies are from the Fermi level, and states are counted down to −12 eV. A shell may have gaps between its marks, so its centre is a mean and needn't be a level. Weight in a distant band can pull a mark far out, and the centre too.", "Densities of states are of both spins, and are converged to about 5%, except beside narrow peaks and in dips. Those at the Fermi level are averaged over about 0.1 eV, so beside a steep edge they take in its tail.", "The empty d shell of Ca is projected on for the shares, and not for the counts.", "The d shell of Ca is wide enough to take in part of the neighbours' states, so its weight at the Fermi level can be too high."], "caution": "Some of these results are doubtful; see the notes after them.", "structure": {"cell": {"a": 11.613, "b": 4.232, "c": 11.493}, "sites": [["Ca", "4c", 0.0532, 0.25, 0.1226], ["Ca", "4c", 0.2092, 0.25, 0.8054], ["Ca", "4c", 0.3819, 0.25, 0.0591], ["Pd", "4c", 0.3047, 0.25, 0.5004], ["Pd", "4c", 0.4752, 0.25, 0.81], ["Cu", "4c", 0.1275, 0.25, 0.3722]], "relaxed_in": "r²SCAN", "starting_structure": "a calculated one from the Alexandria database"}, "values": {"filled_shells": {"Pd 4d": {"electrons_per_atom": 9.7, "centre_eV": -2.87, "lower_mark_eV": -3.7, "upper_mark_eV": -2.0}, "Cu 3d": {"electrons_per_atom": 9.8, "centre_eV": -2.94, "lower_mark_eV": -3.8, "upper_mark_eV": -1.9}}, "states_at_the_fermi_level_per_eV_per_atom": 0.49, "mean_states_per_eV_per_atom_in_ranges_from_the_fermi_level": {"−1.5 to 0 eV": 0.33, "−0.3 to 0 eV": 0.44, "0 to 0.3 eV": 0.42, "0 to 1.5 eV": 0.58}, "shares_at_the_fermi_level_percent": {"Ca 3d": 39, "Pd 4d": 8, "Cu 3d": 3, "the rest": 51}, "states_at_the_fermi_level_per_eV_per_atom_of_its_element": {"Ca 3d": 0.38, "Pd 4d": 0.11, "Cu 3d": 0.09}}, "ground_state": {"method": "r²SCAN", "program": "our DFT code", "energy_above_hull_meV_per_atom": 29, "magnetic_order": "none"}, "notes_on_the_results": {"notes": ["Within 1.5 eV of the Fermi level the density of states, per eV and atom and averaged over about 0.1 eV, is highest (0.98) at the upper end of that range. Within 1.5 eV of the Fermi level it is lowest (0.24) at −0.40 eV.", "The rest of the states lies in shells that aren't named, such as most elements' outer s, or in no orbital, as between the atoms. At the Fermi level it is so large that the named shells are a poor description. Most metals' empty p shells aren't projected on, so their neighbours' counts and shares take in part of that weight."]}, "run_times": {"this_property": ["Our DFT code, r²SCAN single point with density of states, 2 runs (24 atoms, 81 k-points, 576-point k-mesh for the density of states): 2.7 to 3.0 min each on 16 vCPUs (Intel Xeon).", "Of these, the runs added for the analysis of the shells (methods run: r²SCAN) used 43 vCPU-minutes.", "Of these, the runs added for the analysis of the Fermi level (methods run: r²SCAN) used 47 vCPU-minutes.", "A calculation may also rest on runs that weren't added for it."]}}